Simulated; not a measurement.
{"material": "amorphous Si₀.₇B₀.₃O₁.₃₅N₀.₃₄ on GaAs", "family": "amorphous insulators on silicon, germanium and other cubic channels", "design": {"channel": "GaAs", "host": "Si", "guest": "B", "share": 0.3, "nitrogen": 0.2}, "what": "one periodic stack of amorphous Si₀.₇B₀.₃O₁.₃₅N₀.₃₄ and GaAs(001), with two interfaces", "formula": "Ga48As40B18N22O90Si42", "method": "A stack is periodic, with two abrupt interfaces on GaAs(001), and has no native oxide, interlayer, hydrogen or fixed charge. Both of the channel's faces end in Ga. The insulator has just enough extra anions to take the electrons of the faces' cut bonds. The insulator was melted and quenched between the faces by the learned potential PET-MAD, with every mass set to 25 u, under restraints that keep the channel whole, its back bonds free of anions, the anions apart and the film unpolarised. Then r²SCAN relaxed it for up to about eight steps at one k-point, with the channel's inner planes held, and lined up the two sides by the potentials at their atoms. The insulator's edges are medians over 5 cells of the glass alone, which PET-MAD quenched and r²SCAN relaxed. They are from PBE0 with 1/ε∞ of exact exchange, in one snapshot of PET-MAD's zero-point and 300 K vibrations. The channel's edges are HSE06's at r²SCAN's lattice, with the valence edge raised as spin–orbit coupling raises r²SCAN's. The code is our DFT code, but for the channel's lattice and spin–orbit shift and the glass's ε∞, which are VASP's.", "check_against_measurements": {"summary": "This method failed its check, against internal photoemission from one group on 12 channels and photoemission from seven groups on silicon. Between channels, a change in the insulator's conduction edge over the channel's valence edge was 0.68 eV off (root mean square), where 0.5 was allowed and predicting no change gives 0.70. A change of insulator was 0.69 eV off for electrons, against 0.64, and 0.87 for holes, against 0.92. Without silica, both were about twice as far off as predicting no change. Against internal photoemission, the conduction edges of insulators other than silica lay 0.5 eV too low on silicon, on average, and 0.5 eV too high on germanium. Barriers for holes were 0.7 eV too high on average, and Al₂O₃'s and HfO₂'s on silicon 0.9 to 2.3 eV too high. Nine of the alloy channels weren't compared, SiGe among them. The channel's gap, which the barrier for electrons subtracts, is unchecked, as are the density, the permittivity and the bonds.", "properties": {}}, "caveats": ["The potential feels no long-range field, and it sets where the ions near the interface end up, and so the interface's dipole. Melting eight pairs again in r²SCAN moved their mean barriers by up to 0.7 eV, and the standard errors leave that out.", "A stack has a gap if r²SCAN gives it over 0.3 eV at its one k-point. The others are averaged in, and the mean is unsound if they are the majority.", "By our own rule, a cell is partly crystallised if its cations' strongest Bragg peak is over half a perfect crystal's. Glassy ones have 0.15 to 0.4 of it, and some lie between.", "The hybrid's gaps of these glasses can miss those of real films by about 2 eV either way. Silica's is 9.9 eV against a measured 8.9 (Afanas'ev and Stesmans, 2000)."], "this_stack": {"electron_barrier_ev": 4.054, "hole_barrier_ev": 2.548, "r2scan_gap_at_one_k_point_ev": 1.264}, "mean_of_all_stacks": {"electron_barrier_ev": null, "hole_barrier_ev": null, "percent_with_a_gap": 40.0}, "partly_crystallised": false, "strongest_bragg_peak_of_the_cations": 0.184, "mean_atom_of_the_channel_faces": {"bonds_to_insulator_anions": 1.875, "bonds_to_insulator_cations": 0.062, "bonds_along_the_face": 0.0, "share_with_under_four_bonds": 0.188}, "largest_force_left_ev_angstrom": 0.423, "quench_ps": 13.8, "structure_from_learned_potential": {"lattice_angstrom": [[11.336, 0.0, 0.0], [0.0, 11.336, 0.0], [0.0, 0.0, 33.466]], "sites_fractional": [["Ga", 0.9834, 0.9719, 0.4209], ["Ga", 0.2576, 0.2632, 0.4218], ["Ga", 0.0353, 0.5418, 0.4314], ["Ga", 0.2742, 0.7476, 0.4167], ["Ga", 0.4657, 0.9766, 0.4171], ["Ga", 0.7518, 0.2567, 0.428], ["Ga", 0.5128, 0.5643, 0.4399], ["Ga", 0.7395, 0.7698, 0.4123], ["As", 0.1243, 0.3887, 0.3852], ["As", 0.371, 0.1312, 0.3805], ["As", 0.1299, 0.8714, 0.3808], ["As", 0.3915, 0.6169, 0.377], ["As", 0.6186, 0.3875, 0.3913], ["As", 0.8763, 0.1278, 0.3853], ["As", 0.6217, 0.8937, 0.3712], ["As", 0.8785, 0.6239, 0.3851], ["Ga", 0.0034, 0.2542, 0.3405], ["Ga", 0.2482, 0.0017, 0.3379], ["Ga", 0.9978, 0.7484, 0.3392], ["Ga", 0.2546, 0.5007, 0.3384], ["Ga", 0.508, 0.2591, 0.3411], ["Ga", 0.7583, 0.01, 0.336], ["Ga", 0.5035, 0.751, 0.336], ["Ga", 0.7492, 0.4956, 0.342], ["As", 0.125, 0.125, 0.2964], ["As", 0.375, 0.375, 0.2964], ["As", 0.125, 0.625, 0.2964], ["As", 0.375, 0.875, 0.2964], ["As", 0.625, 0.125, 0.2964], ["As", 0.875, 0.375, 0.2964], ["As", 0.625, 0.625, 0.2964], ["As", 0.875, 0.875, 0.2964], ["Ga", 0.0, 0.0, 0.2541], ["Ga", 0.25, 0.25, 0.2541], ["Ga", 0.0, 0.5, 0.2541], ["Ga", 0.25, 0.75, 0.2541], ["Ga", 0.5, 0.0, 0.2541], ["Ga", 0.75, 0.25, 0.2541], ["Ga", 0.5, 0.5, 0.2541], ["Ga", 0.75, 0.75, 0.2541], ["As", 0.125, 0.375, 0.2117], ["As", 0.375, 0.125, 0.2117], ["As", 0.125, 0.875, 0.2117], ["As", 0.375, 0.625, 0.2117], ["As", 0.625, 0.375, 0.2117], ["As", 0.875, 0.125, 0.2117], ["As", 0.625, 0.875, 0.2117], ["As", 0.875, 0.625, 0.2117], ["Ga", 0.0, 0.25, 0.1694], ["Ga", 0.25, 0.0, 0.1694], ["Ga", 0.0, 0.75, 0.1694], ["Ga", 0.25, 0.5, 0.1694], ["Ga", 0.5, 0.25, 0.1694], ["Ga", 0.75, 0.0, 0.1694], ["Ga", 0.5, 0.75, 0.1694], ["Ga", 0.75, 0.5, 0.1694], ["As", 0.125, 0.125, 0.127], ["As", 0.375, 0.375, 0.127], ["As", 0.125, 0.625, 0.127], ["As", 0.375, 0.875, 0.127], ["As", 0.625, 0.125, 0.127], ["As", 0.875, 0.375, 0.127], ["As", 0.625, 0.625, 0.127], ["As", 0.875, 0.875, 0.127], ["Ga", 0.9987, 0.0006, 0.0847], ["Ga", 0.2515, 0.246, 0.0881], ["Ga", 0.996, 0.5075, 0.0821], ["Ga", 0.2478, 0.755, 0.0823], ["Ga", 0.4986, 0.9997, 0.0833], ["Ga", 0.7493, 0.2546, 0.083], ["Ga", 0.5041, 0.5045, 0.0847], ["Ga", 0.7543, 0.7483, 0.0808], ["As", 0.1371, 0.3768, 0.0484], ["As", 0.3683, 0.1298, 0.0427], ["As", 0.1169, 0.8815, 0.0393], ["As", 0.3794, 0.6295, 0.042], ["As", 0.6342, 0.3908, 0.0414], ["As", 0.8782, 0.128, 0.0433], ["As", 0.6311, 0.8861, 0.0409], ["As", 0.8777, 0.6273, 0.0347], ["Ga", 0.015, 0.2544, 0.0073], ["Ga", 0.2208, 0.0307, 0.9992], ["Ga", 0.9778, 0.7828, 0.9909], ["Ga", 0.3084, 0.4453, 0.0113], ["Ga", 0.4695, 0.2943, 0.0086], ["Ga", 0.7743, 0.995, 0.9967], ["Ga", 0.5301, 0.7339, 0.0028], ["Ga", 0.7281, 0.5248, 0.9878], ["O", 0.8755, 0.8934, 0.9759], ["O", 0.371, 0.5896, 0.4686], ["O", 0.0082, 0.4734, 0.9256], ["Si", 0.5122, 0.8152, 0.4658], ["N", 0.3836, 0.9797, 0.6458], ["O", 0.7516, 0.9311, 0.5915], ["Si", 0.7654, 0.4901, 0.7363], ["O", 0.1374, 0.0471, 0.9023], ["Si", 0.744, 0.9781, 0.547], ["O", 0.6689, 0.4954, 0.8626], ["N", 0.4432, 0.1255, 0.5871], ["O", 0.5207, 0.7486, 0.5079], ["O", 0.85, 0.9966, 0.7955], ["Si", 0.6184, 0.5022, 0.8172], ["Si", 0.4975, 0.2584, 0.7964], ["B", 0.4523, 0.5033, 0.6622], ["O", 0.5336, 0.3882, 0.8112], ["O", 0.3067, 0.4879, 0.7777], ["B", 0.0643, 0.4942, 0.5118], ["O", 0.9898, 0.4857, 0.48], ["O", 0.1445, 0.3287, 0.7669], ["B", 0.412, 0.9293, 0.9562], ["B", 0.6032, 0.0344, 0.4917], ["O", 0.9319, 0.3647, 0.9809], ["B", 0.3937, 0.9434, 0.7956], ["Si", 0.5803, 0.1204, 0.9455], ["O", 0.8671, 0.8582, 0.4415], ["O", 0.1505, 0.8334, 0.875], ["Si", 0.3839, 0.259, 0.5787], ["O", 0.5684, 0.124, 0.8967], ["O", 0.5888, 0.5494, 0.4879], ["B", 0.5364, 0.6271, 0.5136], ["O", 0.5438, 0.6244, 0.8118], ["O", 0.8417, 0.1645, 0.6708], ["O", 0.4772, 0.3662, 0.5711], ["B", 0.9905, 0.5366, 0.8907], ["O", 0.3153, 0.2986, 0.6198], ["O", 0.8229, 0.2769, 0.4758], ["O", 0.1685, 0.2747, 0.9069], ["O", 0.15, 0.1163, 0.7421], ["Si", 0.9693, 0.6744, 0.5474], ["O", 0.3818, 0.163, 0.6839], ["N", 0.4897, 0.0037, 0.7127], ["B", 0.6935, 0.7063, 0.7195], ["N", 0.8871, 0.8409, 0.6523], ["O", 0.8644, 0.1697, 0.746], ["Si", 0.5929, 0.1095, 0.7285], ["N", 0.3347, 0.7256, 0.655], ["O", 0.1846, 0.4892, 0.5048], ["O", 0.6122, 0.1879, 0.6893], ["O", 0.9323, 0.9481, 0.725], ["O", 0.1564, 0.8879, 0.7608], ["Si", 0.0292, 0.5934, 0.7309], ["O", 0.8053, 0.8826, 0.5172], ["O", 0.8942, 0.5139, 0.8676], ["Si", 0.9051, 0.828, 0.6996], ["Si", 0.4141, 0.7138, 0.9152], ["O", 0.4595, 0.7515, 0.8717], ["O", 0.4556, 0.8105, 0.9501], ["O", 0.4541, 0.5812, 0.93], ["Si", 0.9359, 0.0429, 0.8298], ["O", 0.066, 0.4091, 0.6257], ["O", 0.612, 0.9989, 0.531], ["O", 0.3743, 0.2718, 0.7721], ["B", 0.2559, 0.2159, 0.5049], ["Si", 0.6391, 0.3167, 0.6716], ["O", 0.6888, 0.305, 0.5421], ["N", 0.0099, 0.3023, 0.702], ["O", 0.7954, 0.3084, 0.8828], ["Si", 0.7352, 0.3614, 0.5837], ["O", 0.3147, 0.6871, 0.8104], ["O", 0.6465, 0.1479, 0.4823], ["O", 0.2239, 0.8765, 0.6025], ["O", 0.8877, 0.5541, 0.6203], ["N", 0.0886, 0.0301, 0.8207], ["O", 0.2462, 0.3121, 0.8335], ["N", 0.0211, 0.5314, 0.5511], ["B", 0.3408, 0.6635, 0.6926], ["N", 0.4695, 0.8612, 0.8012], ["Si", 0.9116, 0.8535, 0.4884], ["Si", 0.7558, 0.8503, 0.6319], ["N", 0.6972, 0.0016, 0.733], ["O", 0.6379, 0.6504, 0.9782], ["Si", 0.202, 0.787, 0.5625], ["Si", 0.1055, 0.021, 0.521], ["O", 0.1869, 0.9164, 0.5343], ["N", 0.566, 0.9566, 0.4622], ["O", 0.0558, 0.7491, 0.945], ["N", 0.2732, 0.6994, 0.728], ["O", 0.0109, 0.9645, 0.4839], ["O", 0.7196, 0.4863, 0.7826], ["Si", 0.171, 0.021, 0.7784], ["Si", 0.0902, 0.9583, 0.868], ["N", 0.2695, 0.675, 0.9166], ["O", 0.9453, 0.9551, 0.8685], ["N", 0.8184, 0.1078, 0.5389], ["O", 0.296, 0.9453, 0.9604], ["B", 0.8816, 0.2261, 0.8805], ["N", 0.4949, 0.3791, 0.6688], ["O", 0.9019, 0.539, 0.7393], ["O", 0.682, 0.5878, 0.7148], ["B", 0.4118, 0.0478, 0.6129], ["O", 0.1093, 0.1488, 0.972], ["Si", 0.1318, 0.7218, 0.9061], ["Si", 0.8674, 0.2563, 0.707], ["Si", 0.0903, 0.1666, 0.9228], ["N", 0.4378, 0.5544, 0.6234], ["N", 0.795, 0.4742, 0.9394], ["N", 0.3835, 0.8459, 0.4409], ["Si", 0.9713, 0.4645, 0.5938], ["O", 0.0259, 0.0797, 0.5562], ["B", 0.3549, 0.6556, 0.6184], ["Si", 0.2791, 0.3137, 0.8801], ["O", 0.4957, 0.0115, 0.9606], ["O", 0.2882, 0.2472, 0.5425], ["O", 0.8959, 0.1533, 0.6052], ["O", 0.7023, 0.7166, 0.6223], ["N", 0.671, 0.4966, 0.5915], ["N", 0.2239, 0.3253, 0.6897], ["B", 0.8158, 0.1961, 0.6326], ["O", 0.6492, 0.9088, 0.6588], ["O", 0.2548, 0.4657, 0.9613], ["O", 0.5329, 0.243, 0.9627], ["Si", 0.0958, 0.3967, 0.673], ["Si", 0.2682, 0.355, 0.7885], ["B", 0.483, 0.1752, 0.8746], ["Si", 0.5181, 0.4989, 0.5836], ["O", 0.4026, 0.559, 0.6949], ["Si", 0.2446, 0.6101, 0.488], ["O", 0.193, 0.8909, 0.6834], ["Si", 0.3156, 0.533, 0.9256], ["O", 0.5872, 0.1958, 0.7661], ["O", 0.7116, 0.089, 0.9586], ["O", 0.4949, 0.5934, 0.5496], ["O", 0.1741, 0.1265, 0.4974], ["O", 0.3021, 0.2727, 0.4726], ["O", 0.0682, 0.6203, 0.8791], ["Si", 0.357, 0.2931, 0.6662], ["Si", 0.2552, 0.6195, 0.7729], ["O", 0.5973, 0.7228, 0.4374], ["Si", 0.6087, 0.9095, 0.7048], ["O", 0.0603, 0.7557, 0.5716], ["O", 0.3863, 0.2263, 0.8919], ["Si", 0.1358, 0.2525, 0.7262], ["O", 0.954, 0.1982, 0.9126], ["O", 0.8954, 0.1722, 0.8442], ["Si", 0.4495, 0.7296, 0.8233], ["B", 0.4161, 0.0479, 0.6816], ["O", 0.031, 0.7414, 0.7155], ["Si", 0.7481, 0.2135, 0.5112], ["O", 0.8305, 0.6744, 0.5601], ["O", 0.4914, 0.1708, 0.834], ["O", 0.3136, 0.0252, 0.7908], ["O", 0.3129, 0.4493, 0.8868], ["Si", 0.8356, 0.028, 0.7486], ["Si", 0.17, 0.809, 0.7216], ["B", 0.9149, 0.434, 0.9489], ["O", 0.5938, 0.7737, 0.7192], ["O", 0.9669, 0.729, 0.5012], ["O", 0.8022, 0.7573, 0.7246], ["O", 0.8784, 0.3676, 0.5769], ["N", 0.7561, 0.366, 0.7061], ["B", 0.916, 0.1185, 0.5671], ["O", 0.1628, 0.6465, 0.4462], ["O", 0.2284, 0.7164, 0.5182], ["Si", 0.7689, 0.6121, 0.5992], ["N", 0.7184, 0.2801, 0.6269], ["Si", 0.7803, 0.4508, 0.8893], ["Si", 0.2811, 0.865, 0.6453], ["O", 0.1097, 0.6045, 0.771], ["O", 0.0896, 0.5288, 0.6931], ["O", 0.2953, 0.6807, 0.5848]]}, "structure_after_r2scan": {"lattice_angstrom": [[11.336, 0.0, 0.0], [0.0, 11.336, 0.0], [0.0, 0.0, 33.466]], "sites_fractional": [["Ga", 0.974, 0.9569, 0.4243], ["Ga", 0.2522, 0.2506, 0.4229], ["Ga", 0.0251, 0.5274, 0.4309], ["Ga", 0.2607, 0.7342, 0.4164], ["Ga", 0.4576, 0.9608, 0.4206], ["Ga", 0.7538, 0.2479, 0.427], ["Ga", 0.5059, 0.54, 0.438], ["Ga", 0.7297, 0.7571, 0.4129], ["As", 0.1229, 0.3798, 0.3852], ["As", 0.3712, 0.1207, 0.3824], ["As", 0.1224, 0.8661, 0.3818], ["As", 0.3865, 0.6099, 0.3765], ["As", 0.6183, 0.3794, 0.3912], ["As", 0.876, 0.1173, 0.3853], ["As", 0.6162, 0.888, 0.3727], ["As", 0.8736, 0.6177, 0.3846], ["Ga", 0.0019, 0.2493, 0.3408], ["Ga", 0.2449, 0.9976, 0.339], ["Ga", 0.9936, 0.7442, 0.3394], ["Ga", 0.2505, 0.4962, 0.3383], ["Ga", 0.5046, 0.2529, 0.3416], ["Ga", 0.7527, 0.0039, 0.3366], ["Ga", 0.4987, 0.7467, 0.3365], ["Ga", 0.7465, 0.4926, 0.3416], ["As", 0.125, 0.125, 0.2964], ["As", 0.375, 0.375, 0.2964], ["As", 0.125, 0.625, 0.2964], ["As", 0.375, 0.875, 0.2964], ["As", 0.625, 0.125, 0.2964], ["As", 0.875, 0.375, 0.2964], ["As", 0.625, 0.625, 0.2964], ["As", 0.875, 0.875, 0.2964], ["Ga", 0.0, 0.0, 0.2541], ["Ga", 0.25, 0.25, 0.2541], ["Ga", 0.0, 0.5, 0.2541], ["Ga", 0.25, 0.75, 0.2541], ["Ga", 0.5, 0.0, 0.2541], ["Ga", 0.75, 0.25, 0.2541], ["Ga", 0.5, 0.5, 0.2541], ["Ga", 0.75, 0.75, 0.2541], ["As", 0.125, 0.375, 0.2117], ["As", 0.375, 0.125, 0.2117], ["As", 0.125, 0.875, 0.2117], ["As", 0.375, 0.625, 0.2117], ["As", 0.625, 0.375, 0.2117], ["As", 0.875, 0.125, 0.2117], ["As", 0.625, 0.875, 0.2117], ["As", 0.875, 0.625, 0.2117], ["Ga", 0.0, 0.25, 0.1694], ["Ga", 0.25, 0.0, 0.1694], ["Ga", 0.0, 0.75, 0.1694], ["Ga", 0.25, 0.5, 0.1694], ["Ga", 0.5, 0.25, 0.1694], ["Ga", 0.75, 0.0, 0.1694], ["Ga", 0.5, 0.75, 0.1694], ["Ga", 0.75, 0.5, 0.1694], ["As", 0.125, 0.125, 0.127], ["As", 0.375, 0.375, 0.127], ["As", 0.125, 0.625, 0.127], ["As", 0.375, 0.875, 0.127], ["As", 0.625, 0.125, 0.127], ["As", 0.875, 0.375, 0.127], ["As", 0.625, 0.625, 0.127], ["As", 0.875, 0.875, 0.127], ["Ga", 0.9978, 0.9995, 0.0857], ["Ga", 0.2529, 0.2477, 0.087], ["Ga", 0.9919, 0.5074, 0.0833], ["Ga", 0.2444, 0.7592, 0.0848], ["Ga", 0.4983, 0.0025, 0.0828], ["Ga", 0.7471, 0.253, 0.0825], ["Ga", 0.5012, 0.5022, 0.0847], ["Ga", 0.7539, 0.7463, 0.0817], ["As", 0.1235, 0.3704, 0.047], ["As", 0.3634, 0.1289, 0.0395], ["As", 0.1136, 0.8745, 0.0417], ["As", 0.3811, 0.6422, 0.0433], ["As", 0.6252, 0.3884, 0.0381], ["As", 0.871, 0.117, 0.0436], ["As", 0.6315, 0.8827, 0.0413], ["As", 0.8716, 0.618, 0.0357], ["Ga", 0.0076, 0.2345, 0.0065], ["Ga", 0.2175, 0.0145, 0.9998], ["Ga", 0.9808, 0.7654, 0.9941], ["Ga", 0.2676, 0.4879, 0.0158], ["Ga", 0.4777, 0.2764, 0.0016], ["Ga", 0.7793, 0.9759, 0.9957], ["Ga", 0.537, 0.7343, 0.0015], ["Ga", 0.7245, 0.5165, 0.9854], ["O", 0.8892, 0.8815, 0.9756], ["O", 0.3587, 0.5468, 0.4647], ["O", 0.0049, 0.4419, 0.9302], ["Si", 0.5006, 0.7883, 0.4659], ["N", 0.3764, 0.9459, 0.6473], ["O", 0.7464, 0.8926, 0.5937], ["Si", 0.7586, 0.4524, 0.7364], ["O", 0.1385, 0.0209, 0.904], ["Si", 0.7334, 0.9406, 0.5496], ["O", 0.6721, 0.4646, 0.8616], ["N", 0.4364, 0.0908, 0.5882], ["O", 0.5024, 0.7124, 0.5063], ["O", 0.8502, 0.9593, 0.7989], ["Si", 0.6121, 0.466, 0.8176], ["Si", 0.4933, 0.2234, 0.7969], ["B", 0.4478, 0.4668, 0.6627], ["O", 0.5262, 0.3517, 0.8142], ["O", 0.3024, 0.4522, 0.7746], ["B", 0.0485, 0.465, 0.5091], ["O", 0.9714, 0.4643, 0.4776], ["O", 0.1376, 0.2902, 0.7705], ["B", 0.4056, 0.908, 0.9575], ["B", 0.5878, 0.0012, 0.4969], ["O", 0.9121, 0.3425, 0.9844], ["B", 0.3912, 0.9029, 0.7938], ["Si", 0.5756, 0.0896, 0.9438], ["O", 0.8601, 0.8368, 0.4424], ["O", 0.1603, 0.7996, 0.8857], ["Si", 0.3776, 0.2246, 0.5804], ["O", 0.5596, 0.0736, 0.8959], ["O", 0.5816, 0.5193, 0.4858], ["B", 0.5291, 0.5931, 0.5127], ["O", 0.5352, 0.5866, 0.8136], ["O", 0.8366, 0.1274, 0.6725], ["O", 0.4717, 0.331, 0.5725], ["B", 0.9955, 0.5058, 0.8948], ["O", 0.3095, 0.2631, 0.6217], ["O", 0.8084, 0.2338, 0.4767], ["O", 0.1772, 0.2493, 0.911], ["O", 0.1428, 0.0799, 0.7449], ["Si", 0.9623, 0.6411, 0.5478], ["O", 0.3767, 0.1276, 0.6864], ["N", 0.4837, 0.9676, 0.7143], ["B", 0.6864, 0.6689, 0.7208], ["N", 0.8831, 0.8033, 0.6543], ["O", 0.8584, 0.1327, 0.7482], ["Si", 0.5868, 0.0751, 0.7285], ["N", 0.3301, 0.6898, 0.6548], ["O", 0.1677, 0.4592, 0.4999], ["O", 0.6077, 0.1468, 0.6879], ["O", 0.9239, 0.91, 0.728], ["O", 0.1505, 0.851, 0.7605], ["Si", 0.022, 0.5564, 0.7317], ["O", 0.7963, 0.8494, 0.5183], ["O", 0.9016, 0.4882, 0.8702], ["Si", 0.8973, 0.7915, 0.7017], ["Si", 0.4194, 0.6862, 0.9158], ["O", 0.4439, 0.7235, 0.8708], ["O", 0.4553, 0.7936, 0.9481], ["O", 0.4869, 0.5638, 0.9295], ["Si", 0.9387, 0.0011, 0.8331], ["O", 0.0625, 0.3745, 0.6267], ["O", 0.5997, 0.9543, 0.5347], ["O", 0.3614, 0.2321, 0.7787], ["B", 0.2473, 0.1847, 0.5068], ["Si", 0.6338, 0.2784, 0.6723], ["O", 0.6851, 0.2777, 0.5434], ["N", 0.0047, 0.2654, 0.704], ["O", 0.8027, 0.2819, 0.8818], ["Si", 0.7332, 0.327, 0.5856], ["O", 0.3066, 0.6492, 0.8102], ["O", 0.62, 0.1174, 0.4901], ["O", 0.2261, 0.8405, 0.6013], ["O", 0.8857, 0.5203, 0.6204], ["N", 0.0917, 0.9846, 0.8237], ["O", 0.2389, 0.3136, 0.8386], ["N", 0.0105, 0.496, 0.5497], ["B", 0.3352, 0.6276, 0.6923], ["N", 0.467, 0.8202, 0.7989], ["Si", 0.9034, 0.8252, 0.4895], ["Si", 0.7512, 0.8136, 0.6345], ["N", 0.6893, 0.9668, 0.7368], ["O", 0.6522, 0.6551, 0.9794], ["Si", 0.1986, 0.7487, 0.5625], ["Si", 0.0979, 0.988, 0.5225], ["O", 0.1747, 0.8784, 0.534], ["N", 0.5565, 0.9284, 0.4651], ["O", 0.0732, 0.7042, 0.9545], ["N", 0.2665, 0.664, 0.7275], ["O", 0.0019, 0.9373, 0.4849], ["O", 0.7101, 0.4489, 0.7825], ["Si", 0.1683, 0.9813, 0.7797], ["Si", 0.0952, 0.9199, 0.8726], ["N", 0.2837, 0.6235, 0.9254], ["O", 0.9501, 0.915, 0.8725], ["N", 0.804, 0.0726, 0.5412], ["O", 0.29, 0.9169, 0.9634], ["B", 0.8866, 0.1968, 0.8811], ["N", 0.4902, 0.3425, 0.6699], ["O", 0.8951, 0.5014, 0.7404], ["O", 0.6772, 0.5509, 0.7145], ["B", 0.403, 0.0138, 0.614], ["O", 0.1059, 0.1278, 0.9734], ["Si", 0.1458, 0.6803, 0.9144], ["Si", 0.8622, 0.2181, 0.7088], ["Si", 0.0931, 0.1414, 0.924], ["N", 0.4349, 0.5185, 0.6238], ["N", 0.7886, 0.4515, 0.9389], ["N", 0.3732, 0.8263, 0.4411], ["Si", 0.9685, 0.4297, 0.5941], ["O", 0.0143, 0.0441, 0.5567], ["B", 0.3514, 0.6188, 0.6185], ["Si", 0.2866, 0.2805, 0.8823], ["O", 0.4847, 0.9943, 0.9646], ["O", 0.2817, 0.2157, 0.5441], ["O", 0.8888, 0.1137, 0.607], ["O", 0.6976, 0.6801, 0.6246], ["N", 0.6684, 0.4618, 0.5934], ["N", 0.2178, 0.2882, 0.6919], ["B", 0.8101, 0.1587, 0.6342], ["O", 0.6458, 0.8715, 0.6621], ["O", 0.3496, 0.4176, 0.9752], ["O", 0.5329, 0.2218, 0.9551], ["Si", 0.09, 0.359, 0.6743], ["Si", 0.2602, 0.3259, 0.7912], ["B", 0.4801, 0.1248, 0.8711], ["Si", 0.5158, 0.4634, 0.5841], ["O", 0.3957, 0.5224, 0.695], ["Si", 0.2365, 0.5783, 0.4857], ["O", 0.1835, 0.8517, 0.6823], ["Si", 0.3615, 0.491, 0.9328], ["O", 0.5773, 0.174, 0.7626], ["O", 0.7069, 0.0612, 0.9573], ["O", 0.496, 0.5572, 0.5494], ["O", 0.1674, 0.0936, 0.4997], ["O", 0.2887, 0.2436, 0.4741], ["O", 0.0796, 0.5857, 0.8854], ["Si", 0.3515, 0.2572, 0.6681], ["Si", 0.2491, 0.5837, 0.7718], ["O", 0.5886, 0.7017, 0.4363], ["Si", 0.6027, 0.8725, 0.7079], ["O", 0.058, 0.7154, 0.5726], ["O", 0.3759, 0.1703, 0.8851], ["Si", 0.1302, 0.217, 0.7288], ["O", 0.9582, 0.1765, 0.9141], ["O", 0.9009, 0.1326, 0.847], ["Si", 0.4411, 0.6933, 0.8225], ["B", 0.4103, 0.0126, 0.6832], ["O", 0.0237, 0.7042, 0.7167], ["Si", 0.7324, 0.1779, 0.5136], ["O", 0.8244, 0.6432, 0.5614], ["O", 0.5047, 0.126, 0.8316], ["O", 0.3115, 0.9856, 0.7905], ["O", 0.352, 0.3979, 0.8974], ["Si", 0.8294, 0.9914, 0.7519], ["Si", 0.1622, 0.7723, 0.7211], ["B", 0.9045, 0.4086, 0.9511], ["O", 0.5865, 0.736, 0.7216], ["O", 0.9607, 0.7012, 0.502], ["O", 0.7944, 0.7211, 0.7269], ["O", 0.8765, 0.3301, 0.5789], ["N", 0.7504, 0.3274, 0.7072], ["B", 0.9046, 0.0821, 0.5684], ["O", 0.1544, 0.6281, 0.4455], ["O", 0.2283, 0.6804, 0.5179], ["Si", 0.7649, 0.5782, 0.6005], ["N", 0.7144, 0.2435, 0.6279], ["Si", 0.783, 0.424, 0.8885], ["Si", 0.2768, 0.8292, 0.6452], ["O", 0.1037, 0.5676, 0.7716], ["O", 0.0825, 0.492, 0.6941], ["O", 0.2912, 0.6415, 0.5846]]}, "definitions": "The barrier for holes is the channel's valence edge less the insulator's, and that for electrons is the insulator's conduction edge less the channel's. By our own rule, the glass's valence edge passes over one filled level for every 20 anions, which in oxides usually puts it 0.2 to 0.7 eV under the highest, and with nitrogen can put it further. Its conduction edge passes over up to as many empty levels that are spread over fewer than ten atoms.", "notes_on_the_results": {"why_null": "Most of this design's stacks have no gap, so charge can cross their interfaces and pin the line-up. The mean barriers are left null, as are those of each stack with no gap."}, "run_times": ["r²SCAN and HSE06 on the channel's crystal in our DFT code (8 atoms): 46 s on 16 vCPUs (Intel Xeon).", "melt, quench and vibrations of the glass with PET-MAD, 6 runs (126 atoms): 1,902 to 2,313 s each on 4 vCPUs (AMD EPYC, Intel Xeon).", "r²SCAN relaxation of the glass in our DFT code, with no result: 1,329 s on 16 vCPUs (Intel Xeon).", "r²SCAN relaxation of the glass in our DFT code, 5 runs (126 atoms): 247 to 482 s each on 16 vCPUs (Intel Xeon).", "levels of the glass in our DFT code, once with HSE06 and twice with dielectric-dependent PBE0, 5 runs (126 atoms): 265 to 367 s each on 16 vCPUs (AMD EPYC, Intel Xeon).", "melt and quench of the insulator on the channel with PET-MAD, 10 runs (260 atoms): 509 to 1,192 s each on 16 vCPUs (AMD EPYC, Intel Xeon).", "r²SCAN relaxation of the stack in our DFT code, 10 runs (260 atoms): 270 to 664 s each on 16 vCPUs (Intel Xeon)."]}